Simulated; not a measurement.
{"formula": "ZrS2", "space_group": "P-3m1", "property": "the electronic and static permittivities, Born charges and optical vibrations at Γ", "method": {"name": "the dielectric response, starting from the crystal as relaxed in revPBE+D3", "program": "our DFT code", "run_in": "revPBE+D3", "as_run": ["Our DFT code calculated the response to a field and the vibrations at Γ by perturbation theory in revPBE+D3, for the relaxed crystal. The k-mesh may be coarse for the vibrations. It wasn't refined further, since a small error in their forces would change the static permittivity by under 4%."], "by_quantity": ["birefringence: revPBE+D3, of the electrons alone, at long wavelengths; in size", "refractive index: revPBE+D3, of the electrons alone, at long wavelengths"], "in_general": "Perturbation theory gives the electronic permittivity and, except in most magnets, the Born charges. Where it can't take the ground state's functional, another stands in. Harmonic vibrations give the ions' part. Against measurements, r²SCAN's electronic permittivity was typically 5% off (HSE06's 2%), at worst 31% high or 66% low, and the top frequency 3%. Across 120 crystals, r²SCAN's static permittivity was typically 4% off below 20, and 21% above. Our DFT code gives the electrons' response and force constants. A repeat uses VASP. Our own scripts take slopes where runs give only forces or Berry phases, impose symmetry and sum rules, find the modes, and apply Gonze and Lee's formulas.", "caveats": ["In our tests r²SCAN's ε∞ was 7% above measurement in GaAs, but 29% in Cu₂O, whose band edge has d states."]}, "notes": ["Our DFT code calculated the response to a field and the vibrations at Γ by perturbation theory in revPBE+D3, for the relaxed crystal. The k-mesh may be coarse for the vibrations. It wasn't refined further, since a small error in their forces would change the static permittivity by under 4%."], "caution": "Some of these results are doubtful; see the notes after them.", "structure": {"cell": {"a": 3.611, "c": 5.572}, "sites": [["Zr", "1a", 0, 0, 0], ["S", "2d", "1/3", "2/3", 0.2634]], "relaxed_in": "revPBE+D3", "starting_structure": "a calculated one from the Materials Project"}, "values": {"electronic_permittivity": 10.69, "static_permittivity": 36.0, "refractive_index": 3.269, "birefringence": 0.781, "lowest_optical_vibration_at_Γ_in_cm⁻¹": 163, "highest_vibration_at_Γ_without_the_longitudinal_shift_in_cm⁻¹": 333, "highest_vibration_at_Γ_with_the_longitudinal_shift_in_cm⁻¹": 351}, "notes_on_the_results": {"notes": ["Electronic permittivity ε∞, with the ions held: 12.31 in the plane of a and b and 7.44 along c, with a mean of 10.69. Well below the gap and above the vibrations, the mean gives a refractive index of 3.269, and the birefringence is 0.781, with the lower index for a field along c. In revPBE+D3, whose gaps are usually too narrow, the least direct gap is only 1.30 eV, so the index and the figures that follow from it may be too large. In our tests r²SCAN's ε∞ was 7% above measurement in GaAs, but 29% in Cu₂O, whose band edge has d states.", "Born charges in e, as means over directions: Zr +5.37 (principal values +2.27, +6.92 and +6.92), S −2.68 (principal values −3.46, −3.46 and −1.14).", "Static permittivity, with the ions free and the cell held: 49.7 in the plane of a and b and 8.43 along c, with a mean of 36.0. Of the 25.3 that the ions add to the mean, 24.9 comes from the vibration at 163 cm⁻¹ (kinetic energy 59% S and 41% Zr). The polar vibrations' mean frequency, weighted by what each adds and taken over inverse squares, is 164 cm⁻¹.", "Optical vibrations at Γ, without the longitudinal shift, in cm⁻¹: 163* (×2), 254 (×2), 330*, 333. Those marked * are infrared-active. The lowest one's kinetic energy is 59% S and 41% Zr, and the highest one's 100% S. With the field that a long polar wave brings, the highest frequency in any direction is 351 cm⁻¹, and that vibration's kinetic energy is 59% S and 41% Zr."], "on_the_method": {"caveats": ["In revPBE+D3, whose gaps are usually too narrow, the least direct gap is only 1.30 eV, so the index and the figures that follow from it may be too large."]}}, "run_times": {"this_calculation": ["Our DFT code, revPBE+D3 DFPT Γ-point phonons, permittivity and Born charges with their ground state (3 atoms, 450 k-points, 2,112-point k-mesh for the field's response in a reduced basis): 45 s on 4 vCPUs (AMD EPYC)."]}}